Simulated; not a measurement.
{"formula": "NaUO3Cl", "space_group": "P2_1/m", "property": "relaxed structure and formation energy", "method": {"name": "r²SCAN+rVV10", "program": "dft", "known_error": "On compounds of Pa to Cm in our tests, with or without rVV10, it missed over 50 measured formation enthalpies by 0.07 to 0.08 eV per atom and 147 volumes by 2.2% on average. Its competing phases and elements may have used any of our builds. Put on one zero, their energies agreed within 0.13 meV per atom in nine of ten, but about one magnetic run in fifty ended in another state."}, "notes": ["A learned potential took the relaxation's first steps, and DFT finished it. No distortion of lower symmetry was looked for, except any that an order of spins or orbitals brings, so the crystal may be unstable against one.", "The values with spin–orbit coupling rest on a further run, with no atom moved. All the others leave it out. With Pa to Cm we haven't tested the coupling's effect on the formation energy against measurement, and it can differ much between functionals and between programs.", "The hull is built from a list of measured and predicted phases of these elements, in the same method. Most of those were relaxed by a learned potential and then loosely by DFT, which in a few left the potential's cell as it was.", "In our tests the cohesive energies of Th to Cm missed by up to 1 eV per atom.", "A label such as O1 counts that element's sites, in the structure's order.", "The formation energy is relative to bcc Na, α-U, O₂ molecules and Cl₂ molecules.", "Our list of phases has no other structure of this formula, so none was compared.", "Uranium has no stable isotope, so this crystal is radioactive.", "Where empty 5f levels set the gap, that in r²SCAN+rVV10 can be far narrower than a hybrid functional's, and we haven't tested it against measurement.", "With spin–orbit coupling a gap in r²SCAN+rVV10 is usually too narrow, so it needn't be nearer the real one than the gap without."], "values": {"formation_energy_eV_per_atom": -2.854, "energy_above_hull_meV_per_atom": 22, "cohesive_energy_eV_per_atom": 5.69, "band_gap_eV": 2.25, "gap_is_direct": false, "least_direct_gap_eV": 2.3, "density_g_per_cm3": 5.36, "volume_Å3_per_atom": 17.77, "magnetic_order": "none", "formation_energy_with_spin_orbit_eV_per_atom": -2.878, "band_gap_with_spin_orbit_eV": 1.79, "least_direct_gap_with_spin_orbit_eV": 1.86, "dimensions_of_bonding": 2, "is_polar": false, "nearest_neighbours_Å": {"U–O": 1.82, "Na–O": 2.44, "Na–Cl": 2.85}, "neighbours": {"Na": "6 O at 2.44 to 2.65 Å and 1 Cl at 2.85 Å", "U": "5 O (2 at 1.82 to 1.84 and 3 at 2.20 to 2.32 Å, the nearest two 179° apart) and 2 Cl at 2.87 Å", "O1": "1 U at 1.84 Å and 3 Na (1 at 2.49 and 2 at 2.56 Å)", "O2": "3 U (2 at 2.20 and 1 at 2.32 Å) and 1 Na at 2.65 Å", "O3": "1 U at 1.82 Å and 2 Na at 2.44 Å", "Cl": "1 Na at 2.85 Å and 2 U at 2.87 Å"}, "shortest_distances_of_other_pairs_Å": {"Na–U": 3.59, "U–U": 3.76, "Na–Na": 3.96}, "lowest_mixture_of_other_formulas": [{"formula": "UO3", "space_group": "P2_12_12_1", "share_of_atoms": 0.667, "formation_energy_eV_per_atom": -3.24, "structure_is_from": "the Materials Project"}, {"formula": "NaCl", "space_group": "Fm-3m", "share_of_atoms": 0.333, "formation_energy_eV_per_atom": -2.147, "structure_is_from": "the Materials Project"}], "energy_above_that_mixture_meV_per_atom": 22}, "structure": {"cell": {"a": 6.15, "b": 4.009, "c": 8.674, "beta": 94.12}, "sites": [["Na", "2e", 0.118, 0.25, 0.1841], ["U", "2e", 0.3981, 0.25, 0.8262], ["O", "2e", 0.1237, 0.25, 0.8974], ["O", "2e", 0.5156, 0.25, 0.0859], ["O", "2e", 0.6678, 0.25, 0.7525], ["Cl", "2e", 0.7736, 0.25, 0.3866]], "relaxed_in": "r²SCAN+rVV10", "before_relaxation": {"source": "a calculated one, made by putting other elements into a structure from the Materials Project or the Crystallography Open Database and relaxing it with the learned potential PET-OMat", "space_group": "P2_1/m", "cell": {"a": 6.369, "b": 4.048, "c": 9.356, "beta": 95.86}, "sites": [["Na", "2e", 0.1176, 0.25, 0.1763], ["U", "2e", 0.3941, 0.25, 0.8388], ["O", "2e", 0.1268, 0.25, 0.9036], ["O", "2e", 0.53, 0.25, 0.0777], ["O", "2e", 0.6555, 0.25, 0.7686], ["Cl", "2e", 0.7776, 0.25, 0.3612]]}}, "notes_on_the_results": {"notes": ["Through its 6 O and 1 Cl, Na shares edges with 4 Na and 5 U. Through its 5 O and 2 Cl, U shares edges with 5 Na and 4 U.", "The strongest bonds, judged by their lengths, form layers, and the shortest contact between those is O–Cl at 3.29 Å.", "No moments survive from a start with parallel spins.", "The band gap is indirect, from the zone-boundary point k = (0, 0, 0.5) to a point near k = (0.3, 0.18, −0.37). The least direct gap lies at a point near k = (0, 0.1, 0). Here k is in the reciprocal axes of the conventional cell."]}, "run_times": {"relaxation_and_ground_state": ["The learned potential PET-OMat, first guess at the structure, which DFT may not use (12 atoms): 12 s on 4 vCPUs (AMD EPYC).", "r²SCAN+rVV10 single point, 2 runs (12 atoms): 10 s (32 k-points) and 19 s (36 k-points, spin-polarised) on 4 vCPUs.", "r²SCAN+rVV10 relaxation, 3 runs (12 atoms): from 33 s (48 k-points, 2 steps) to 1.8 min (36 k-points, 16 steps) on 4 vCPUs, summing to 3.2 min.", "r²SCAN+rVV10 single point with band energies, 2 runs (12 atoms, 48 k-points): 13 s (bands at 47 k-points) and 32 s (bands at 109 k-points) on 4 vCPUs (Intel Xeon).", "r²SCAN+rVV10+SOC single point with band energies (12 atoms, 32 k-points, bands at 15 k-points): 19 s on 4 vCPUs (AMD EPYC).", "r²SCAN+rVV10+SOC single point with band energies (12 atoms, 32 k-points, with a search for the band edges over many further k-points): 10 s on 16 vCPUs (AMD EPYC).", "Together these used 23 vCPU-minutes."]}}